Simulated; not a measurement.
{"formula": "Sr2CoWO6", "space_group": "C2/m", "property": "relaxed structure and formation energy", "method": {"name": "r²SCAN+U (U = 2.3 eV on Co and 3 eV on W)", "program": "dft", "known_error": "On oxides and halides with a U in our tests, it missed measured formation enthalpies by 0.03 eV per atom and volumes by 1% on average. Its competing phases and elements may have used any of our builds. Put on one zero, their energies agreed within 0.13 meV per atom in nine of ten, but about one magnetic run in fifty ended in another state."}, "notes": ["A learned potential took the relaxation's first steps, and DFT finished it. No distortion of lower symmetry was looked for, except any that an order of spins or orbitals brings, so the crystal may be unstable against one.", "The values with spin–orbit coupling rest on a further run, with no atom moved and the spins started along c. All the others leave it out.", "The energies of the metals with a U, and of O₂, F₂ and Cl₂, each have a shift that is fitted to measured formation enthalpies.", "A label such as O1 counts that element's sites, in the structure's order.", "The formation energy is relative to fcc Sr (ferromagnetic in r²SCAN, unlike the real metal; the moments lower that metal by about 8 meV per Sr atom), Co's fitted energy, W's fitted energy and O₂'s fitted energy.", "Its gap is called direct or indirect in the zone of the magnetic cell, which is twice as large as the crystal's primitive cell and folds its bands.", "The formation energy isn't corrected for spin–orbit coupling.", "In our tests on oxides, the gap in r²SCAN with a U missed measured ones by 0.5 eV on average, and was about as often too wide as too narrow.", "r²SCAN+U can choose the wrong magnetic order, or give one to a crystal that really has none."], "caution": "Some of these results are doubtful; see the notes after them.", "values": {"formation_energy_eV_per_atom": -2.632, "energy_above_hull_meV_per_atom": 0, "band_gap_eV": 2.5, "gap_is_direct": false, "least_direct_gap_eV": 2.67, "density_g_per_cm3": 6.83, "volume_Å3_per_atom": 12.5, "magnetic_order": "antiferromagnetic", "kind_of_order_is_decided_in_this_method": true, "net_moment_μB_per_formula_unit": 0.0, "band_gap_with_spin_orbit_eV": 2.48, "dimensions_of_bonding": 3, "is_polar": false, "nearest_neighbours_Å": {"W–O": 1.92, "Co–O": 2.09, "Sr–O": 2.53}, "neighbours": {"Sr": "12 O at 2.53 to 3.12 Å [SrO₁₂ cuboctahedron]", "Co": "6 O at 2.09 Å [CoO₆ octahedron]", "W": "6 O at 1.92 Å [WO₆ octahedron]", "O1": "1 W at 1.92 Å, 1 Co at 2.09 Å (W–O–Co 162°) and 4 Sr (1 at 2.53, 2 at 2.82 and 1 at 3.12 Å)", "O2": "1 W at 1.92 Å, 1 Co at 2.09 Å (W–O–Co 166°) and 4 Sr (2 at 2.63 and 2 at 2.99 Å)"}, "shortest_distances_of_other_pairs_Å": {"Sr–Co": 3.42, "Sr–W": 3.42, "Sr–Sr": 3.94, "Co–W": 3.95}, "lowest_mixture_of_other_formulas": [{"formula": "Sr2WO5", "space_group": "C2/m", "share_of_atoms": 0.8, "formation_energy_eV_per_atom": -2.944, "structure_is_from": "our own calculations"}, {"formula": "CoO", "space_group": "P6_3mc", "share_of_atoms": 0.2, "formation_energy_eV_per_atom": -1.233, "structure_is_from": "the Materials Project"}], "energy_above_that_mixture_meV_per_atom": -30}, "measured": ["Measured at an unlisted temperature, in space group P2_1/c: a = 5.613 Å, b = 5.588 Å, c = 9.687 Å and β = 125.37° (Viola et al., Chemistry of Materials 15, 1655, 2003; COD 4002545). The relaxed volume is 0.9% larger. The relaxed crystal is more symmetric than the measured one: its cell's shape differs by strains of up to 0.3%, and its atoms are displaced by up to 0.17 Å. The measured crystal has twice as many atoms in its primitive cell.", "Measured on Sr2CoWO6 (P21/c): volume 12.39 Å³/atom (diffraction)."], "structure": {"cell": {"a": 9.719, "b": 5.596, "c": 5.647, "beta": 125.54}, "sites": [["Sr", "4i", 0.2512, 0, 0.7467], ["Co", "2a", 0, 0, 0], ["W", "2d", 0, 0.5, 0.5], ["O", "4i", 0.2608, 0, 0.2042], ["O", "8j", 0.03, 0.2595, 0.2917]], "relaxed_in": "r²SCAN+U (U = 2.3 eV on Co and 3 eV on W)", "before_relaxation": {"source": "a calculated one from the Materials Project", "space_group": "C2/m", "cell": {"a": 9.818, "b": 5.681, "c": 5.73, "beta": 125.57}, "sites": [["Sr", "4i", 0.2504, 0, 0.7457], ["Co", "2a", 0, 0, 0], ["W", "2d", 0, 0.5, 0.5], ["O", "4i", 0.2594, 0, 0.1984], ["O", "8j", 0.0323, 0.2584, 0.2936]]}}, "notes_on_the_results": {"notes": ["The hull is built from a list of measured and predicted phases of these elements, in the same method. Most of those were relaxed by a learned potential and then loosely by DFT, which in a few left the potential's cell as it was. Where a further search of such a phase's structure and magnetic order ended lower and lowers the hull, that result counts.", "Through its 12 O, Sr shares faces with 6 Sr, 4 Co and 4 W, and corners with 12 Sr. Through its 6 O, Co shares faces with 8 Sr, and corners with 6 W. Through its 6 O, W shares faces with 8 Sr, and corners with 6 Co.", "The CoO in the mixture lies 4 meV per atom below its usual form, which is in space group Fm-3m (COD 1533087).", "Another structure of this formula, a measured one (COD 4002545) in space group P2_1/c, lies 1 meV per atom below the crystal, which counts as a tie, and has nearly the same volume.", "Occupations of the d shells' natural orbitals, out of 1 for each spin, with U = 2.3 eV on Co and 3 eV on W: Co, majority 1.00, 0.99 × 4 and minority 0.98 × 2, 0.12 × 2, 0.05; W, 0.40 × 2, 0.36, 0.35 × 2 in both spins.", "The electrons with a U may settle in several states, and this is the lowest that a search found in this cell."]}, "run_times": {"relaxation_and_ground_state": ["The learned potential PET-OMat, first guess at the structure, which DFT may not use (10 atoms): 8 s on 4 vCPUs (AMD EPYC).", "r²SCAN+U single point, 11 runs: from 7 s (10 atoms, 4×4×4 k-mesh, light settings) to 19 s (20 atoms, 32 k-points, spin-polarised, light settings) on 4 vCPUs (AMD EPYC), summing to 2.6 min.", "r²SCAN+U single point, 5 runs (spin-polarised): from 11 s (20 atoms, 32 k-points, light settings) to 28 s (20 atoms, 192 k-points) on 16 vCPUs (AMD EPYC), summing to 79 s.", "r²SCAN+U search for the lowest filling of the orbitals, 2 runs (spin-polarised, light settings): 18 s (20 atoms, 15 k-points) and 72 s (10 atoms, 3×3×3 k-mesh) on 4 vCPUs (AMD EPYC).", "r²SCAN+U relaxation (10 atoms, 4×4×4 k-mesh, spin-polarised, 5 steps): 11 s on 16 vCPUs (AMD EPYC).", "r²SCAN+U single point with band energies, 3 runs (20 atoms, 192 k-points, spin-polarised): from 21 s (bands at 10 k-points) to 33 s (bands at 90 k-points) on 16 vCPUs (AMD EPYC), summing to 82 s.", "r²SCAN+U single point with band energies (20 atoms, 24 k-points, bands at 9 k-points, spin-polarised): 25 s on 4 vCPUs (AMD EPYC).", "r²SCAN+U+SOC single point with band energies (20 atoms, 24 k-points, bands at 9 k-points): 25 s on 16 vCPUs (AMD EPYC).", "Together these used 71 vCPU-minutes."]}}